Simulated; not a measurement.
{"formula": "RaCeN2", "space_group": "P6_3/mmc", "property": "band gap", "method": {"name": "HSE06, without phonons or spin–orbit coupling, but for the values that name the coupling", "program": "dft", "known_error": "In our three tests on gaps that end in an empty f level, HSE06 without spin–orbit coupling lay 0 to 1.1 eV above the measured optical gap."}, "notes": ["The change that spin–orbit coupling makes to the gap is from HSE06 made self-consistent with it.", "The remaining notes are on the crystal's structure and ground state.", "Nearly all the compounds of Ra from which the hull is built are copies of like elements' compounds, so a missing competing phase is likelier than usual."], "structure": {"cell": {"a": 3.712, "c": 12.921}, "sites": [["Ra", "2c", "1/3", "2/3", 0.25], ["Ce", "2a", 0, 0, 0], ["N", "4f", "1/3", "2/3", 0.5934]], "relaxed_in": "r²SCAN", "starting_structure": "a calculated one, made by putting other elements into a structure from the Materials Project or the Crystallography Open Database, with its cell estimated from like compounds, by learned potentials and a fit to DFT's volumes"}, "values": {"band_gap_eV": 1.51, "gap_type": "indirect", "valence_top_at": "K", "conduction_bottom_at": "M", "least_direct_gap_eV": 1.62, "least_direct_gap_at": "M", "band_gap_with_spin_orbit_eV": 1.52, "gap_type_with_spin_orbit": "direct, or nearly so", "least_direct_gap_with_spin_orbit_eV": 1.52}, "ground_state": {"method": "r²SCAN", "program": "dft", "energy_above_hull_meV_per_atom": 0, "band_gap_eV": 0.99, "band_gap_with_spin_orbit_eV": 1.02, "magnetic_order": "none"}, "run_times": {"this_property": ["HSE06 single point with band energies, 2 runs (8 atoms): 53 s (50 k-points, bands at 2 k-points) and 58 min (192 k-points, bands at 6 k-points) on 16 vCPUs.", "HSE06+SOC single point with band energies (8 atoms, 50 k-points, bands at 2 k-points): 8.4 min on 32 vCPUs (Intel Xeon).", "Together these used 20 vCPU-hours."]}}